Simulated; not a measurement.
{"formula": "CoGaTeO6", "space_group": "P4_2nm", "property": "refractive index and optical absorption", "method": {"name": "r²SCAN+U by independent particles, moved to HSE06's gap, without excitons, local fields, phonons or spin–orbit coupling", "program": "dft"}, "notes": ["If p, d or f levels of Te form a band edge, spin–orbit coupling mixes them, which can brighten a weak or forbidden transition, though not one that parity forbids, and can shrink the spread between polarisations.", "The onsets share the error of HSE06's gap. In our tests on eight compounds of Cr, Fe, Co or Ni without moments, HSE06's gap was always wider than the measured one, by 0.5 to 2.3 eV, about as much as it lay above plain r²SCAN's.", "The remaining notes are on the crystal's structure and ground state.", "In a compound of low-spin Fe, Co or Ni without moments, the gap in r²SCAN+U can be too wide as well as too narrow."], "caution": "Some of these results are doubtful; see the notes after them.", "structure": {"cell": {"a": 4.493, "c": 8.894}, "sites": [["Co", "2a", 0, 0, 0], ["Ga", "2a", 0, 0, 0.3315], ["Te", "2a", 0, 0, 0.6656], ["O", "4c", 0.1907, 0.1907, 0.8341], ["O", "4c", 0.1948, 0.1948, 0.1637], ["O", "4c", 0.1977, 0.1977, 0.5017]], "relaxed_in": "r²SCAN+U (U = 2.3 eV on Co)", "starting_structure": "a guess, made by putting other elements into another crystal's structure, and relaxing or resizing it with learned potentials"}, "values": {"refractive_index_at_long_wavelengths": 2.13, "electronic_permittivity": 4.56, "refractive_index_at_589_nm": 2.2, "refractive_index_at_589_nm_by_polarisation": {"across c": 2.15, "along c": 2.31}, "birefringence_at_long_wavelengths": 0.149, "birefringence_at_589_nm": 0.159, "abbe_number": 23, "onset_of_direct_absorption_at_1_per_μm_eV": 4.08, "onset_above_band_gap_eV": 0.8, "onset_of_direct_absorption_at_10_per_μm_eV": 4.41, "direct_absorption_at_589_nm_per_μm": 0, "efficiency_of_an_ideal_solar_cell_0.5_μm_thick_by_direct_absorption_percent": 0.2}, "ground_state": {"method": "r²SCAN+U", "program": "dft", "energy_above_hull_meV_per_atom": 1, "magnetic_order": "none"}, "notes_on_the_results": {"notes": ["The shift to HSE06's gap, of 1.31 eV, is probably set by d or f levels. It would then be false for the other transitions, and this spectrum far from the real one.", "Every transition is moved up by 1.31 eV, which makes the least direct gap 3.29 eV, as in HSE06. That is also its band gap.", "The transition across r²SCAN+U's least direct gap, at A, is forbidden or nearly so: its Kane energy 2|p|²/m is under 0.01 eV. The first transition at that point whose mean Kane energy is 1 eV or more lies 1.67 eV higher.", "Direct absorption that is under 1 per μm, but can still matter in a thick piece, begins at the least direct gap of 3.29 eV.", "Some polarisation reaches 1 per μm at 4.01 eV, and at 4.24 eV all of them do, a spread of 0.23 eV. By axis, it is first reached at 4.01 eV across c and 4.24 eV along c.", "Up to 10 eV, the mean ε₂, smoothed, has peaks of 5.3 at 5.0 eV and 5.0 at 7.0 eV.", "If this gap lies between the filled and the empty d levels of Co, HSE06 may overstate it, since in pyrite it sets such levels over 1 eV farther apart than GW does (Zhang and Jiang, 2021, Front. Chem. 9, 747972). The onsets would then be too high, and the index too low."], "on_the_method": {"known_error": "In our test on pyrite, in which so large a shift was set by d levels, this method put the edge of absorption over 1 eV too high."}}, "run_times": {"this_property": ["HSE06 single point with band energies (18 atoms, 75 k-points, bands at 5 k-points): 33 s on 16 vCPUs (AMD EPYC).", "r²SCAN+U single point with independent-particle optics, 2 runs (18 atoms, 216 k-points): 45 s (1 k-point for the optics, 34 empty bands) and 10 min (55 empty bands) on 4 vCPUs (AMD EPYC).", "Together these used 53 vCPU-minutes."]}}